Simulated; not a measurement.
{"formula": "CoNi5", "space_group": "C2/m", "property": "orbital make-up of the electronic states", "method": {"name": "r²SCAN, with Löwdin's projections of the states", "program": "our DFT code", "known_error": "In our tests on 61 crystals, our DFT code and VASP agreed within 0.05 eV on a centre and 1 point on a share nine times in ten, but another choice of orbitals often changes a share by 10 to 60% of itself, and typically moves a centre by 0.1 eV, or by 0.3 for an early metal's d and 0.7 for a metal's p."}, "notes": ["Our DFT code projects the states on free atoms' orbitals, made orthogonal by Löwdin's method, and our own script averages over energy, so counts and shares are approximate.", "A shell's centre is the mean energy of the middle 80% of its filled states, over all its element's atoms, and its marks are the means around their 10% and 90% points. Its count includes its share of the bonds, so a formally empty shell has one too.", "Energies are from the Fermi level, and states are counted down to −12 eV. A shell may have gaps between its marks, so its centre is a mean and needn't be a level. Weight in a distant band can pull a mark far out, and the centre too.", "Densities of states are of both spins, and are converged to about 5%, except beside narrow peaks and in dips. Those at the Fermi level are averaged over about 0.1 eV, so beside a steep edge they take in its tail.", "The rest of the states lies in shells that aren't named, such as most elements' outer s, or in no orbital, as between the atoms. Most metals' empty p shells aren't projected on, so their neighbours' counts and shares take in part of that weight.", "The remaining notes are on the crystal's structure and ground state.", "r²SCAN puts the magnetic metals Cr, Fe and Co too low in energy beside many of their compounds, so one that has been made can seem unstable, most of all where that element is among its competing phases.", "r²SCAN can give a metal moments that are too large, or that the real one lacks, and can choose the wrong order."], "structure": {"cell": {"a": 10.784, "b": 2.454, "c": 4.908, "beta": 103.1}, "sites": [["Co", "2a", 0, 0, 0], ["Ni", "2c", 0, 0, 0.5], ["Ni", "4i", 0.3332, 0, 0.1663], ["Ni", "4i", 0.3346, 0, 0.6666]], "relaxed_in": "r²SCAN", "starting_structure": "a calculated one from the Alexandria database"}, "values": {"filled_shells": {"Co 3d": {"electrons_per_atom": 7.7, "centre_eV": -2.94, "lower_mark_eV": -5.0, "upper_mark_eV": -0.8}, "Ni 3d": {"electrons_per_atom": 8.8, "centre_eV": -2.41, "lower_mark_eV": -4.4, "upper_mark_eV": -0.8}}, "states_at_the_fermi_level_per_eV_per_atom": 0.98, "mean_states_per_eV_per_atom_in_ranges_from_the_fermi_level": {"−1.5 to 0 eV": 1.65, "−0.3 to 0 eV": 0.98, "0 to 0.3 eV": 1.11, "0 to 1.5 eV": 0.78}, "shares_at_the_fermi_level_percent": {"Ni 3d": 74, "Co 3d": 17, "the rest": 9}, "states_at_the_fermi_level_per_eV_per_atom_of_its_element": {"Co 3d": 0.99, "Ni 3d": 0.87}}, "ground_state": {"method": "r²SCAN", "program": "our DFT code", "energy_above_hull_meV_per_atom": 9, "magnetic_order": "ferromagnetic"}, "notes_on_the_results": {"notes": ["Within 1.5 eV of the Fermi level the density of states, per eV and atom and averaged over about 0.1 eV, is highest (3.09) at −1.25 eV. Within 1.5 eV of the Fermi level it is lowest (0.31) at the upper end of that range."]}, "run_times": {"this_property": ["Our DFT code, r²SCAN single point with density of states (6 atoms, 1,800 k-points, 10,206-point k-mesh for the density of states, spin-polarised): 2.0 min on 16 vCPUs (AMD EPYC)."]}}